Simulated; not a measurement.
{"fragment": "SiCl2SiCl3", "formula": "Si2Cl5", "covered_by": "O*, 12 in the cell, or 9.7 a nm²", "face": "tetragonal MoSi₂(112)", "about": "Part of a network of reactions for the thermal atomic layer deposition of MoSi2 on itself. The slab was cut from the crystal at rev-vdW-DF2's lattice (a = 3.215, c = 7.867 Å), and is 8.3 Å thick, with its lowest 57% of atoms held and Si outermost. In rev-vdW-DF2 it had the lowest surface energy of 19 endings of 9 low-index faces that aren't polar, each in its smallest cell, at chemical potentials midway between those of the film's equilibria with its two neighbouring solids. In rev-vdW-DF2's tests of this slab with Cl, CO and an adatom, a finer k-mesh than the energies' moved an energy of adsorption by up to 0.02 eV (1.8%), a wider cell (where the site was the same) by 0.03 eV (2.3%), and more held layers by 0.09 eV (7.4%), where the percentages are of those energies' mean size. Its outer atoms shift off their symmetric places, in patterns that lie within 0.02 eV a cell of one another. The film is taken to be this form of the crystal, though it may grow in another, or be amorphous.", "method": "Plane-wave PAW DFT in our DFT code. rev-vdW-DF2 made the structures and vibrations, from starts that learned potentials proposed, and r²SCAN+rVV10, optB88-vdW and RPBE are single points on those structures. optB88-vdW is close kin to rev-vdW-DF2, so their agreement shows little. RPBE has no dispersion, so it binds large fragments too weakly, to the slab and to each other. A star marks what is adsorbed. Energies are electronic, with no zero-point energy unless they say so. PET-MAD ran with D3 dispersion. The slab is Mo24Si60, with its lowest 48 atoms held, in a cell of 1.24 nm² by 27.5 Å, with a dipole correction. Its k-mesh is 2×2 shifted for structures and 3×3 for energies, which are extrapolated from a Gaussian smearing of 0.2 eV. Each energy had a search for lower electronic states. rev-vdW-DF2's also tested for a magnet, and the other methods have spin only where it found one. In a bond or a structure the slab's atoms are marked (s) and the layer's (l), and z is from the slab's highest atom under the layer alone. Atoms count as bonded within 1.22 times the sum of their covalent radii plus 0.1 Å, and hollows of different stacking aren't told apart. Wavenumbers are with the slab held still, so by the reduced mass the stretch of a bond to one of its atoms is too low, by up to about half where that atom is much the lighter. The layer is held still too, so the stretch of a heavy atom's bond to one of its light atoms can be several times too low. The layer's copies are spectators, and whatever the equation names is added to them. Every structure has that same count, which stay whole on the slab but are arranged anew, and its energy is taken against the layer alone, as its own search arranged it, which needn't be the lowest way. What is added can squeeze the spectators into the rest of a small cell, which can cost more than on a wide face at this coverage. Only a metal atom that is added, bare or in a complex, may bond to spectators, and not if one of its ligands is their like. Any other bond to one counts as another species, and so as another step. Whether such a layer would form, or last at a process's temperature, isn't tested here.", "the_layer_alone_in_rev-vdW-DF2": {"copies_by_their_bonds": {"O to 2 Si": 7, "O to 1 Mo and 2 Si": 5}, "it_rebuilds_the_face": "It moves atoms of the slab by up to about 1.4 Å."}, "known_errors": ["Against 9 binding energies of H, O and small molecules on Ru, Rh and Ir, derived from measurements, the mean absolute error was 0.33 eV (29% of the mean size) in rev-vdW-DF2, 0.49 (43%) in r²SCAN+rVV10, 0.33 (29%) in optB88-vdW and 0.29 (25%) in RPBE. In rev-vdW-DF2, all of them were too strong. RPBE's error is mostly that of NH₃ and two alkanes, which it binds too weakly or not at all. In rev-vdW-DF2, 7 differences between them of over 0.2 eV (0.61 on average) were 25% off, and 100% had the right sign. So rev-vdW-DF2 missed our pass mark (0.2 eV and 25%, with differences under 50% off and 85% right in sign). Trends between faces are barely tested. No measured case had a halogen, a precursor or a large ligand, or was on Mo or a compound.", "That check is of clean faces. Among spectators only two values were checked, water's binding among O on Ru and CO's barrier to burning among O on Rh (with 0.44 of a layer, against the measured 0.5), and the mean absolute error was 0.18 eV (20% of the mean size) in rev-vdW-DF2, 0.33 (37%) in r²SCAN+rVV10, 0.18 (21%) in optB88-vdW and 0.27 (30%) in RPBE. These are too few for a pass.", "A lower arrangement may exist. A fragment that is no step's reactant has seldom had such a start.", "Of 161 random states and tops on covered faces, a search twice as long from another seed found one lower by over 0.1 eV for 29 (18%), by 1.12 eV at most, and only a higher one for 25. It found one for 1 of the 2 that had none.", "In 14 random cases with no spin in the narrower cells, VASP's r²SCAN+rVV10 gave the saddles' heights over their two ends within 0.008 eV of this program's on average (1.0% of their mean size), and 0.04 eV at worst."], "search": "The learned potential PET-MAD relaxed 56 starts, and then 32 changes to the lowest. Some were set aside, as it broke up (6 starts); it bonded to a spectator (3 starts); one of the slab's atoms left its site (3 starts). Another learned potential relaxed the lowest again. DFT relaxed 4 of the proposed structures.", "reaction": "5 HCl(g) + 2 SiH4(g) → SiCl2SiCl3* + 6.5 H2(g)", "its_energy_eV": {"covered": {"r²SCAN+rVV10": -5.33, "optB88-vdW": -5.53, "RPBE": -3.39, "signs": "agree"}, "clean": {"rev-vdW-DF2": -5.35, "r²SCAN+rVV10": -5.53, "optB88-vdW": -5.61, "RPBE": -3.76}}, "rise_from_the_clean_face_eV": {"rev-vdW-DF2": 0.18, "r²SCAN+rVV10": 0.19, "optB88-vdW": 0.08, "RPBE": 0.38, "range": "0.30 eV, 145% of their mean size (0.11 eV without RPBE)", "signs": "agree"}, "in_rev-vdW-DF2": {"bonded": "Si to 1 Si", "bonded_on_the_clean_face": "Si to 1 Si", "bonds_to_the_slab_Å": {"Si2–Si(s)": [2.41]}, "own_bonds_Å": {"Cl1–Si2": 2.08, "Si2–Cl3": 2.08, "Si2–Si4": 2.35, "Si4–Cl5": 2.05, "Si4–Cl6": 2.04, "Si4–Cl7": 2.08}, "bader_charge_e": -0.13, "bader_charges_e": {"Cl1": -0.71, "Si2": 1.38, "Cl3": -0.71, "Si4": 2.06, "Cl5": -0.71, "Cl6": -0.7, "Cl7": -0.73}, "work_function_eV": {"the_layer_alone": 5.13, "with_it": 5.23}, "wavenumbers_cm-1": "23 29 35 43 52 65 85 102 107 118 139 169 188 204 262 380 471 528 536 569 576", "to_the_nearest_spectators_Å": ["Si2–O(l) 3.03", "Cl6–O(l) 3.33", "Cl3–O(l) 3.39"]}, "doubts": ["Some of these results are doubtful; see the notes after them."], "notes_on_the_results": {"doubts": ["SiCl2SiCl3*, with the layer, moves an atom of the slab by about 1.4 Å, so it doesn't simply lie on the face as that was cut."]}, "run_times": ["a search for a fragment's layers with the learned potential PET-MAD (105 atoms): 2,355 s on 16 vCPUs (AMD EPYC).", "anneals by molecular dynamics, and relaxations with a learned potential, and not DFT (96 atoms): 100 s on one shared H100.", "relaxations with a learned potential, and not DFT, 2 runs (96 to 103 atoms): 1 to 2 s each on one shared H100.", "rev-vdW-DF2 relaxation of a slab in our DFT code, 9 runs (96 to 103 atoms): 58 to 189 s each on 16 vCPUs (AMD EPYC, Intel Xeon).", "rev-vdW-DF2 single point on a slab in our DFT code, with a search for lower electronic states, 6 runs (96 to 103 atoms): 21 to 508 s each on 16 vCPUs (AMD EPYC, Intel Xeon).", "a search for a fragment's poses with the learned potential PET-MAD (91 atoms): 530 s on 16 vCPUs (AMD EPYC).", "a search for a fragment's poses among spectators with the learned potential PET-MAD (103 atoms): 746 s on 16 vCPUs (Intel Xeon).", "r²SCAN+rVV10 single point on a slab in our DFT code, with a search for lower electronic states, 3 runs (96 to 103 atoms): 113 to 169 s each on 16 vCPUs (AMD EPYC).", "optB88-vdW single point on a slab in our DFT code, with a search for lower electronic states, 3 runs (96 to 103 atoms): 58 to 105 s each on 16 vCPUs (Intel Xeon).", "RPBE single point on a slab in our DFT code, with a search for lower electronic states, 3 runs (96 to 103 atoms): 31 to 94 s each on 16 vCPUs (AMD EPYC, Intel Xeon).", "rev-vdW-DF2 force constants of an adsorbate by finite differences in our DFT code, 2 runs (103 atoms): 264 to 377 s each on 16 vCPUs (AMD EPYC)."]}